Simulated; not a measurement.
{"formula": "Ti2Fe", "space_group": "I4/mmm", "property": "magnetic moments under pressure", "method": {"name": "r²SCAN, from cells of slightly less and more volume with the shape and atoms relaxed, at 0 K", "program": "dft", "known_error": "In our tests of r²SCAN on three strongly magnetic metals, the net moment's fall with pressure was within 12% of the measured one in two of them, but three times too small in YFe₂, and in 29 crystals whose d ln m/d ln V was 1 or more, another meta-GGA found no magnetic order in half, and typically differed by a factor of two in the rest."}, "notes": ["The remaining notes are on the crystal's structure and ground state.", "r²SCAN puts the magnetic metals Cr, Fe and Co too low in energy beside many of their compounds, so one that has been made can seem unstable, most of all where that element is among its competing phases.", "r²SCAN can give a metal moments that are too large, or that the real one lacks, and can choose the wrong order."], "caution": "Some of these results are doubtful; see the notes after them.", "values": {"log_moment_slope_with_log_volume": null, "hydrostatic_bulk_modulus_GPa": 73.6}, "structure": {"cell": {"a": 3.016, "c": 9.519}, "sites": [["Ti", "4e", 0, 0, 0.3493], ["Fe", "2a", 0, 0, 0]], "relaxed_in": "r²SCAN", "starting_structure": "a calculated one from the Open Quantum Materials Database"}, "ground_state": {"method": "r²SCAN", "program": "dft", "energy_above_hull_meV_per_atom": 65, "magnetic_order": "antiferromagnetic", "kind_of_order_is_decided_in_this_method": false}, "notes_on_the_results": {"notes": ["With 2% less and more volume (steps of 0.02 in ln V), and the shape and atoms relaxed, in the same magnetic order, the pressure changes by +1.04 and −1.90 GPa, which is a bulk modulus of 73.6 GPa. Each 1% of volume changes a by 0.43% and c by 0.15%.", "The integral of the spin density's size, which is 0.83 μB per atom, changes by −28.07% when squeezed and by +14.10% when stretched. Those make no single slope, as where the spin state changes. The squeezed side alone gives a d ln m/d ln V of 14.03 and the stretched side 7.05, and neither counts as a result.", "Its elastic constants didn't settle whether the structure is mechanically stable, and these results are for it with its symmetry kept.", "The remaining notes are on the crystal's structure and ground state.", "Another structure of this formula, one from OQMD in space group Cmcm, lies 30 meV per atom below the crystal.", "The magnetic order is undecided, since the lowest states are too close to rank with confidence."]}, "run_times": {"this_property": ["r²SCAN relaxation in a fixed cell, 9 runs (6 atoms, 1,014 k-points, spin-polarised): from 10 s to 23 s (both of those: 3 steps) on 16 vCPUs (Intel Xeon), summing to 2.6 min."]}}